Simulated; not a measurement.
{"formula": "Mg2ZnO3", "space_group": "P-3m1", "property": "point defect", "of": {"defect": "Zn on Mg's site"}, "method": {"name": "r²SCAN supercell at one k-point, searched from several starting structures in PBEsol, corrected for its size, and set against HSE06's band edges", "program": "VASP 6.6.1, with our DFT code for the band edges and the permittivity, and pydefect 0.10.1 for the correction", "known_error": "This sort of defect wasn't checked systematically, but donors' levels deeper than 0.1 eV were 0.4 eV from measured ones on average, and anion vacancies' 0.6 eV; formation energies were 0.5 eV off for Schottky and Frenkel pairs, nearly all in halides, and a like calculation of neutral oxygen vacancies was 0.8 eV off."}, "notes": ["Charges from +2 to −2 were calculated, in a supercell of 96 atoms whose images lie 10.4 Å apart. There, at one mean-value k-point, away from Γ, VASP relaxed 15 defect structures with PBEsol, and then, with r²SCAN, the best at each charge that the defect held. A relaxation stops, often at its first step in the second functional, once it is predicted to gain under 4 meV more in the first or 8 meV in the second, and that gain is counted. One that runs out of steps may have up to 50 meV left. The size correction (after Kumagai and Oba) uses a static permittivity of 12.3 to 14.2 by axis.", "O₂ is taken as no richer than at 1000 K and 1 bar, and all else is at 0 K.", "An electron that might trap itself beside it wasn't sought. Only the nearest neighbours are listed, so longer bonds may be left out. HSE06 often makes so wide a gap too narrow, by a few tenths of an eV or, in the widest, by over 2 eV, so levels may lie further from one edge or both than is given, and one just inside the true gap may be missed. The edges' error also passes into the formation energies of charged states, and of those with a shallow or localised carrier.", "The remaining notes are on the crystal's structure and ground state.", "The gap in r²SCAN is typically 20 to 30% too narrow, by our tests."], "caution": "Some of these results are doubtful; see the notes after them.", "structure": {"cell": {"a": 2.991, "c": 7.307}, "sites": [["Mg", "2d", "1/3", "2/3", 0.3341], ["Zn", "1a", 0, 0, 0], ["O", "1b", 0, 0, 0.5], ["O", "2d", "1/3", "2/3", 0.8283]], "relaxed_in": "r²SCAN", "starting_structure": "a calculated one from the Materials Project"}, "values": {"host_band_gap_eV": 4.97, "stable_charges": [0], "transition_levels": [], "formation_energy_with_fermi_level_at_valence_band_top_eV": {"0": 0.28}, "formation_energy_with_fermi_level_in_mid_gap_eV": 0.28, "growth_for_these_energies": {"favours_the_defect": "most", "chemical_potentials_from_elements_at_0_K_eV": {"Zn": 0.0, "Mg": -2.67}, "in_equilibrium_with": ["the phases into which the crystal would decompose, in its place", "solid MgO from the Materials Project", "solid ZnO from the Materials Project"]}}, "ground_state": {"method": "r²SCAN", "program": "our DFT code", "energy_above_hull_meV_per_atom": 34, "magnetic_order": "none"}, "notes_on_the_results": {"notes": ["Aligned by the mean electrostatic potential, HSE06's valence-band top lies 0.92 eV below r²SCAN's, and its conduction-band bottom 0.17 eV above r²SCAN's, whose gap is 3.88 eV with the supercell's settings. Unless it is said below, a deep level stays put while those edges move, so its depth changes by that edge's shift.", "At a charge of 0, it has 6 O at 2.13 Å, where Mg had 6 O at 2.10 Å. At a charge of +1 the defect has the localised hole. 29% of its orbital is on one Zn, with 52% in all on four O nearby. The Zn's 6 bonds to O, of 2.13 Å, change by between −0.12 and +0.03 Å.", "These energies put the crystal 34 meV per atom above its competing phases of other formulas, so it is taken as level with them, which narrows the chemical potentials' range or fixes them.", "The following capture's numbers are only for information, and aren't settled, since the energy of one of its two charges isn't. At a charge of +1 the defect can capture an electron from the conduction-band bottom, which frees 4.32 eV. The atoms then move, by 1.3 amu^½ Å in mass-weighted distance, and give 0.88 eV to phonons, so the emission peaks at 3.44 eV. Of that relaxation, 0.42 eV is the correction for the cell's size, mostly for the ions' polarisation beyond it. The motion and its forces are only those within the cell. By the forces that set off that motion, the phonons' mean energy is 66 meV, and so the Huang–Rhys factor is 13. That makes the band 0.57 eV wide at half its height in the cold, and 0.61 eV at 300 K. The two states' parabolas cross 3.4 eV up, which is the classical barrier to capture without light. Any error in HSE06's gap passes into these energies.", "A hole traps itself beside it by 0.65 eV, and in the perfect crystal by 0.51 eV, so the defect hardly binds it, and the energy and levels at a charge of +1 aren't counted.", "These numbers aren't settled, and are only for information. With the Fermi level at the valence-band top, the formation energy came out at −0.36 eV at a charge of +1. A localised carrier's energy is from an orbital of the distorted cell without it, and moves with its band edge from r²SCAN to HSE06. Counted from the valence-band top, the runs put the level (+1/0) at 0.65 eV.", "The remaining notes are on the crystal's structure and ground state.", "Learned potentials relaxed some other structures of this formula and put them higher, and DFT didn't calculate them, so one may still be lower."]}, "run_times": {"this_property": ["Our DFT code, r²SCAN single point (6 atoms, 243 k-points): 3 s on 4 vCPUs (AMD EPYC 9R45).", "Our DFT code, HSE06 single point with band energies (6 atoms, 147 k-points, bands at 3 k-points): 15 s on 16 vCPUs (AMD EPYC).", "Our DFT code, r²SCAN single point with band energies (6 atoms, 400 k-points, bands at 4 k-points): 3 s on 4 vCPUs (AMD EPYC 9R45).", "Our DFT code, r²SCAN DFPT Γ-point phonons, permittivity and Born charges with their ground state (6 atoms, 243 k-points, further k-points of its own for the field's response): 12 s on 4 vCPUs (AMD EPYC 9R45).", "pydefect, finite-size charge corrections, 15 runs: 2 to 3 s each on 4 vCPUs (AMD EPYC), summing to 35 s.", "Its runs, timed or not, include those on the perfect crystal, and any on an element, but not those behind its hull of competing phases."]}}